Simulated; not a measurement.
{"formula": "C12H11N3OS", "space_group": "P-1", "property": "effective masses", "method": {"name": "r²SCAN+rVV10 without spin–orbit coupling or phonons, as the bare bands' conductivity masses, averaged over each edge's carriers at 300 K", "program": "The DFT code and BoltzTraP2 26.3.1"}, "notes": ["A carrier's mass is the harmonic mean over directions.", "The distance to the next band is the least at one k-point, among the states within 0.1 eV of the edge.", "A density-of-states mass gives the effective density of states at 300 K, and can lie under the conductivity mass where a band isn't parabolic.", "Coordinates of k are in the reciprocal axes of the conventional cell.", "The remaining notes are on the crystal's structure and ground state.", "In a crystal of molecules, the gap in r²SCAN+rVV10 was typically 35 to 45% narrower than by G₀W₀ in our tests."], "caution": "Some of these results are doubtful; see the notes after them.", "values": {"electron_mass_mₑ": 2.3, "electron_masses_by_direction_mₑ": {"at 14° from a": 1.2, "at 19° from c": 2.5, "at 4° from the normal to the ac plane": 17}, "electron_density_of_states_mass_mₑ": 2.7, "effective_density_of_conduction_states_at_300_K_per_cm3": 1.1e+20, "conduction_bottom_at": "zone-boundary point k = (0.5, 0, 0)", "distance_to_the_next_conduction_band_eV": 0.1, "hole_mass_mₑ": 6.0, "hole_masses_by_direction_mₑ": {"at 28° from a": 3.7, "at 9° from [01−1]": 6.7, "at 10° from [1−1−1]": 12}, "hole_density_of_states_mass_mₑ": 4.5, "effective_density_of_valence_states_at_300_K_per_cm3": 2.4e+20, "valence_top_at": "zone-boundary point k = (0, 0, 0.5)", "distance_to_the_next_valence_band_eV": 0.21}, "structure": {"cell": {"a": 5.892, "b": 9.55, "c": 10.694, "alpha": 68.41, "beta": 84.29, "gamma": 88.67}, "sites": [["C", "2i", -0.0097, 0.4989, 0.1815], ["C", "2i", 0.0598, 0.4136, 0.7439], ["C", "2i", 0.2272, 0.8656, 0.5794], ["C", "2i", 0.2067, 0.5497, 0.1099], ["C", "2i", 0.2329, 0.7832, 0.4962], ["C", "2i", 0.2403, 0.9711, 0.8176], ["C", "2i", 0.2743, 0.665, 0.146], ["C", "2i", 0.401, 0.3147, 0.4347], ["C", "2i", 0.4084, 0.8577, 0.6563], ["C", "2i", 0.4044, 0.2314, 0.3518], ["C", "2i", 0.4181, 0.6919, 0.4894], ["C", "2i", 0.4777, 0.7543, 0.1094], ["H", "2i", 0.1112, 0.5931, 0.8196], ["H", "2i", 0.0847, 0.937, 0.5853], ["H", "2i", 0.0945, 0.792, 0.4341], ["H", "2i", 0.2031, 0.4098, 0.6744], ["H", "2i", 0.1721, 0.0851, 0.9469], ["H", "2i", 0.2548, 0.385, 0.4386], ["H", "2i", 0.2626, 0.2351, 0.2934], ["H", "2i", 0.3011, 0.5073, 0.0399], ["H", "2i", 0.3939, 0.2691, 0.9611], ["H", "2i", 0.4206, 0.6287, 0.4234], ["H", "2i", 0.4359, 0.0038, 0.2641], ["O", "2i", 0.1105, 0.6879, 0.236], ["N", "2i", 0.2873, 0.0734, 0.8722], ["N", "2i", 0.4136, 0.9447, 0.7375], ["N", "2i", 0.4908, 0.1465, 0.8383], ["S", "2i", 0.0185, 0.1139, 0.1432]], "relaxed_in": "r²SCAN+rVV10", "starting_structure": "a measured one from the Crystallography Open Database"}, "ground_state": {"method": "r²SCAN+rVV10", "program": "dft", "energy_above_hull_meV_per_atom": 274, "magnetic_order": "none"}, "notes_on_the_results": {"notes": ["The remaining notes are on the crystal's structure and ground state.", "Its volume ends 9% smaller than in the measured structure from which it began. The calculation leaves out thermal and zero-point expansion."], "on_the_method": {"known_error": "We have no test on crystals of molecules or on bands as narrow as its holes', whose masses depend strongly on the functional, and whose real carriers often hop as small polarons."}}, "run_times": {"this_property": ["r²SCAN+rVV10 single point with band energies, 5 runs (56 atoms, 16 k-points): from 15 s (bands at 240 k-points) to 70 s (bands at 289 k-points) on 16 vCPUs, summing to 3.8 min.", "BoltzTraP2, band interpolation and Boltzmann transport (56 atoms, 4 bands, 539 irreducible k-points): 4 s on 4 vCPUs (Intel Xeon).", "Together these used 60 vCPU-minutes."]}}